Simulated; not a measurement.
{"formula": "Sr2Rh3CuGa4", "space_group": "P-4m2", "property": "relaxed structure and formation energy", "method": {"name": "r²SCAN", "program": "dft", "known_error": "On alloys and other crystals with few anions or none in our tests, it missed measured formation enthalpies by 0.05 eV per atom and volumes by 1.5% on average. Its competing phases and elements may have used any of our builds. Put on one zero, their energies agreed within 0.13 meV per atom in nine of ten, but about one magnetic run in fifty ended in another state."}, "notes": ["A learned potential took the relaxation's first steps, and DFT finished it. No distortion of lower symmetry was looked for, except any that an order of spins or orbitals brings, so the crystal may be unstable against one.", "The hull is built from a list of measured and predicted phases of these elements, in the same method. Most of those were relaxed by a learned potential and then loosely by DFT, which in a few left the potential's cell as it was.", "In our tests the cohesive energies of 22 transition metals missed by 0.4 eV per atom on average, and a compound carries its elements' errors in proportion.", "The states at the Fermi level are averaged over about 0.1 eV.", "A label such as Rh1 counts that element's sites, in the structure's order.", "The formation energy is relative to fcc Sr (ferromagnetic in r²SCAN, unlike the real metal; the moments lower that metal by about 8 meV per Sr atom), fcc Rh, fcc Cu and α-Ga.", "Our list of phases has no other structure of this formula, so none was compared."], "values": {"formation_energy_eV_per_atom": -0.599, "energy_above_hull_meV_per_atom": 68, "cohesive_energy_eV_per_atom": 4.11, "band_gap_eV": 0.0, "states_at_fermi_level_per_eV_per_atom": 0.51, "unenhanced_sommerfeld_coefficient_mJ_per_K2_per_mol_of_atoms": 1.2, "density_g_per_cm3": 7.25, "volume_Å3_per_atom": 18.94, "magnetic_order": "none", "dimensions_of_bonding": 3, "is_polar": false, "nearest_neighbours_Å": {"Cu–Ga": 2.5, "Rh–Ga": 2.5, "Sr–Ga": 3.3}, "neighbours": {"Sr": "8 Ga (4 at 3.30 and 4 at 3.36 Å), 6 Rh (2 at 3.30 and 4 at 3.32 Å) and 2 Cu at 3.30 Å", "Rh1": "4 Ga at 2.50 Å, 4 Cu at 3.05 Å and 4 Sr at 3.30 Å [distorted cuboctahedron]", "Rh2": "5 Ga (4 at 2.51 and 1 at 2.54 Å) and 4 Sr at 3.32 Å", "Cu": "4 Ga at 2.50 Å, 4 Rh at 3.05 Å and 4 Sr at 3.30 Å [distorted cuboctahedron]", "Ga1 and Ga2": "4 Rh at 2.51 Å, 4 Ga at 3.05 Å and 4 Sr at 3.36 Å", "Ga3": "3 Rh (2 at 2.50 and 1 at 2.54 Å), 2 Cu at 2.50 Å and 4 Sr at 3.30 Å"}, "shortest_distances_of_other_pairs_Å": {"Rh–Rh": 3.99}, "lowest_mixture_of_other_formulas": [{"formula": "SrRh2Ga2", "space_group": "Fddd", "share_of_atoms": 0.75, "formation_energy_eV_per_atom": -0.768, "structure_is_from": "the Materials Project"}, {"formula": "SrGa2", "space_group": "P6/mmm", "share_of_atoms": 0.15, "formation_energy_eV_per_atom": -0.602, "structure_is_from": "the Materials Project"}, {"formula": "Cu", "share_of_atoms": 0.1}], "energy_above_that_mixture_meV_per_atom": 68}, "structure": {"cell": {"a": 4.319, "c": 10.15}, "sites": [["Sr", "2g", 0, 0.5, 0.2462], ["Rh", "1a", 0, 0, 0], ["Rh", "2g", 0, 0.5, 0.6265], ["Cu", "1b", 0.5, 0.5, 0], ["Ga", "1c", 0.5, 0.5, 0.5], ["Ga", "1d", 0, 0, 0.5], ["Ga", "2g", 0, 0.5, 0.8769]], "relaxed_in": "r²SCAN", "before_relaxation": {"source": "a calculated one from the Alexandria database", "space_group": "P-4m2", "cell": {"a": 4.34, "c": 10.374}, "sites": [["Sr", "2g", 0, 0.5, 0.2472], ["Rh", "1a", 0, 0, 0], ["Rh", "2g", 0, 0.5, 0.6285], ["Cu", "1b", 0.5, 0.5, 0], ["Ga", "1c", 0.5, 0.5, 0.5], ["Ga", "1d", 0, 0, 0.5], ["Ga", "2g", 0, 0.5, 0.8758]]}}, "notes_on_the_results": {"notes": ["No lower state came from starting with parallel or opposed spins."]}, "run_times": {"relaxation_and_ground_state": ["The learned potential PET-MAD, first guess at the structure, which DFT may not use (10 atoms): 13 s on 4 vCPUs (AMD EPYC).", "r²SCAN single point, 9 runs (10 atoms): from 12 s (196 k-points, light settings) to 31 s (486 k-points) on 4 vCPUs (AMD EPYC), summing to 2.9 min.", "r²SCAN single point, 3 runs (20 atoms, spin-polarised, light settings): from 18 s (98 k-points) to 28 s (128 k-points) on 16 vCPUs (AMD EPYC), summing to 65 s.", "r²SCAN relaxation (10 atoms, 196 k-points, 5 steps): 30 s on 4 vCPUs (AMD EPYC).", "r²SCAN single point with band energies (10 atoms, 256 k-points, bands at 126 k-points): 16 s on 16 vCPUs (AMD EPYC).", "Together these used 36 vCPU-minutes."]}}